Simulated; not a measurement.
{"series": "CH3N(C)CH2CN(CH)CH3*, on the clean faces of conductors", "what_changes": "the face", "about": "These values are gathered from the members' own records, and the series may have further members that aren't given here. A pair of members is compared in the methods that have both. The methods disagree on it if two put it in opposite orders, each by more than any stated margin, and it's otherwise too close to tell if one is within that margin. Signs are counted likewise. A percentage is null where the mean size is within the margin. Agreement between methods doesn't show that they're right.", "quantities": [{"quantity": "the energy of 6 CH4(g) + 2 NH3(g) → CH3N(C)CH2CN(CH)CH3* + 10.5 H2(g), in eV", "methods_and_checks": ["Plane-wave PAW DFT. rev-vdW-DF2 made the structures and vibrations, from starts that learned potentials proposed, and r²SCAN+rVV10, optB88-vdW and RPBE are single points on those structures. optB88-vdW is close kin to rev-vdW-DF2, so their agreement shows little, and RPBE has no dispersion, so it binds large fragments too weakly. A star marks what is adsorbed. Each fragment is alone in its cell on a clean face, where a film that grows is crowded and rough. Energies are electronic, with no zero-point energy unless they say so. Against 9 binding energies of H, O and small molecules on Ru, Rh and Ir, derived from measurements, the mean absolute error was 0.33 eV (29% of the mean size) in rev-vdW-DF2, 0.49 (43%) in r²SCAN+rVV10, 0.33 (29%) in optB88-vdW and 0.29 (25%) in RPBE. In rev-vdW-DF2, all of them were too strong. RPBE's error is mostly that of NH₃ and two alkanes, which it binds too weakly or not at all. In rev-vdW-DF2, 7 differences between them of over 0.2 eV (0.61 on average) were 25% off, and 100% had the right sign. So rev-vdW-DF2 missed our pass mark (0.2 eV and 25%, with differences under 50% off and 85% right in sign). Trends between faces are barely tested. No measured case had a halogen, a precursor or a large ligand, or was on Mo or a compound."], "members": [{"member": "Co(0001)", "note": "It changes the cell's moment by -4.4 μB in rev-vdW-DF2, but by -2.2 in r²SCAN+rVV10, so their magnetic states may differ.", "rev-vdW-DF2": 6.68, "r²SCAN+rVV10": 8.08, "optB88-vdW": 6.79, "RPBE": 10.06}, {"member": "Ni(111)", "rev-vdW-DF2": 6.76, "r²SCAN+rVV10": 7.81, "optB88-vdW": 6.82, "RPBE": 9.92}], "agreement": {"margin": 0.05, "all methods but RPBE": {"on_each_member's_sign": {"agree": 2, "disagree": 0}, "on_each_pair's_order": {"agree": 0, "disagree": 1}}, "all methods": {"on_each_member's_sign": {"agree": 2, "disagree": 0}, "on_each_pair's_order": {"agree": 0, "disagree": 1}}, "r²SCAN+rVV10 against rev-vdW-DF2": {"on_each_member's_sign": {"agree": 2, "disagree": 0}, "on_each_pair's_order": {"agree": 0, "disagree": 1}, "mean_difference": 1.23, "mean_absolute_difference_as_percent_of_the_mean_size": 18.2, "mean_absolute_difference_in_changes_between_members_as_percent_of_their_mean_size": 437.5}, "optB88-vdW against rev-vdW-DF2": {"on_each_member's_sign": {"agree": 2, "disagree": 0}, "on_each_pair's_order": {"agree": 0, "disagree": 0, "too_close_to_tell": 1}, "mean_difference": 0.085, "mean_absolute_difference_as_percent_of_the_mean_size": 1.3, "mean_absolute_difference_in_changes_between_members_as_percent_of_their_mean_size": 62.5}, "RPBE against rev-vdW-DF2": {"on_each_member's_sign": {"agree": 2, "disagree": 0}, "on_each_pair's_order": {"agree": 0, "disagree": 1}, "mean_difference": 3.27, "mean_absolute_difference_as_percent_of_the_mean_size": 48.7, "mean_absolute_difference_in_changes_between_members_as_percent_of_their_mean_size": 275.0}}}]}